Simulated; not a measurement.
{"formula": "TaPdGe", "space_group": "Pnma", "property": "orbital make-up of the electronic states", "method": {"name": "r²SCAN, with Löwdin's projections of the states", "program": "our DFT code", "known_error": "In our tests on 61 crystals, our DFT code and VASP agreed within 0.05 eV on a centre and 1 point on a share nine times in ten, but another choice of orbitals often changes a share by 10 to 60% of itself, and typically moves a centre by 0.1 eV, or by 0.3 for an early metal's d and 0.7 for a metal's p."}, "notes": ["Our DFT code projects the states on free atoms' orbitals, made orthogonal by Löwdin's method, and our own script averages over energy, so counts and shares are approximate.", "A shell's centre is the mean energy of the middle 80% of its filled states, over all its element's atoms, and its marks are the means around their 10% and 90% points. Its count includes its share of the bonds, so a formally empty shell has one too.", "Energies are from the Fermi level, and states are counted down to −12 eV, or −17 for Ta 5d, Ge 4s and Ge 4p. A shell may have gaps between its marks, so its centre is a mean and needn't be a level. Weight in a distant band can pull a mark far out, and the centre too.", "Densities of states are of both spins, and are converged to about 5%, except beside narrow peaks and in dips. Those at the Fermi level are averaged over about 0.1 eV, so beside a steep edge they take in its tail.", "The rest of the states lies in shells that aren't named, such as most elements' outer s, or in no orbital, as between the atoms. Most metals' empty p shells aren't projected on, so their neighbours' counts and shares take in part of that weight.", "These states are calculated without spin–orbit coupling, which would split Ta 5d."], "values": {"filled_shells": {"Ta 5d": {"electrons_per_atom": 4.1, "centre_eV": -2.57, "lower_mark_eV": -6.6, "upper_mark_eV": -0.4}, "Pd 4d": {"electrons_per_atom": 9.2, "centre_eV": -4.15, "lower_mark_eV": -6.0, "upper_mark_eV": -2.0}, "Ge 4s": {"electrons_per_atom": 1.3, "centre_eV": -10.09, "lower_mark_eV": -11.3, "upper_mark_eV": -4.9}, "Ge 4p": {"electrons_per_atom": 3.0, "centre_eV": -4.26, "lower_mark_eV": -6.7, "upper_mark_eV": -1.3}}, "states_at_the_fermi_level_per_eV_per_atom": 0.5, "mean_states_per_eV_per_atom_in_ranges_from_the_fermi_level": {"−1.5 to 0 eV": 0.56, "−0.3 to 0 eV": 0.58, "0 to 0.3 eV": 0.43, "0 to 1.5 eV": 0.41}, "shares_at_the_fermi_level_percent": {"Ta 5d": 57, "Pd 4d": 23, "Ge 4p": 14, "Ge 4s": 1, "the rest": 4}, "states_at_the_fermi_level_per_eV_per_atom_of_its_element": {"Ta 5d": 0.85, "Pd 4d": 0.35, "Ge 4s": 0.012, "Ge 4p": 0.22}}, "structure": {"cell": {"a": 6.568, "b": 3.749, "c": 7.679}, "sites": [["Ta", "4c", 0.0278, 0.25, 0.1533], ["Pd", "4c", 0.1486, 0.25, 0.5648], ["Ge", "4c", 0.2717, 0.25, 0.8639]], "relaxed_in": "r²SCAN", "starting_structure": "a calculated one from the Alexandria database"}, "ground_state": {"method": "r²SCAN", "program": "our DFT code", "energy_above_hull_meV_per_atom": 66, "magnetic_order": "none"}, "notes_on_the_results": {"notes": ["Within 1.5 eV of the Fermi level the density of states, per eV and atom and averaged over about 0.1 eV, is highest (0.89) at −1.30 eV. Within 1.5 eV of the Fermi level it is lowest (0.15) at +0.85 eV."]}, "run_times": {"this_property": ["Our DFT code, r²SCAN single point with density of states (12 atoms, 300 k-points, 1,620-point k-mesh for the density of states): 48 s on 16 vCPUs (Intel Xeon)."]}}